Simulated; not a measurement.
{"formula": "AgInTeS", "space_group": "Cc", "property": "point defect", "of": {"defect": "F on Te's site"}, "method": {"name": "HSE06 supercell at one k-point, with the atoms held where r²SCAN+rVV10 left them after a search in PBEsol, and corrected for its size", "program": "VASP 6.6.1, with our DFT code for the band gap and the permittivities, and pydefect 0.10.1 for the correction"}, "notes": ["Charges from +1 to −1 were calculated, in a supercell of 48 atoms whose images lie 11.4 Å apart. There, at one mean-value k-point, away from Γ, VASP relaxed eleven defect structures with PBEsol, and then, with r²SCAN+rVV10, the best at each charge that the defect held. A relaxation stops, often at its first step in the second functional, once it is predicted to gain under 4 meV more in the first or 8 meV in the second, and that gain is counted. One that runs out of steps may have up to 50 meV left. The size correction (after Kumagai and Oba) uses a static permittivity of 10.8 to 12.1 by axis.", "Only the nearest neighbours are listed, so longer bonds may be left out.", "A shallow level's depth isn't the hybrid's own, since the model takes its mass and permittivity from the study in r²SCAN.", "The remaining notes are on the crystal's structure and ground state.", "r²SCAN+rVV10 puts Cu's and Ag's filled d levels too high, so such a compound's gap is typically 0.6 to 1.1 eV too narrow, and can close."], "structure": {"cell": {"a": 8.691, "b": 8.729, "c": 7.32, "beta": 124.99}, "sites": [["Ag", "4a", 0, 0.1568, 0], ["In", "4a", 0.0345, 0.3861, 0.5001], ["Te", "4a", 0.1433, 0.1172, 0.7469], ["S", "4a", 0.1464, 0.3856, 0.2531]], "relaxed_in": "r²SCAN+rVV10", "starting_structure": "a calculated one from the Open Quantum Materials Database"}, "values": {"host_band_gap_eV": 1.15, "stable_charges": [1, 0], "transition_levels": [{"charges": "+1/0", "above_valence_band_eV": 1.14, "below_conduction_band_eV": 0.01, "kind": "shallow donor"}]}, "ground_state": {"method": "r²SCAN+rVV10", "program": "our DFT code", "energy_above_hull_meV_per_atom": 34, "magnetic_order": "none"}, "repeats": [{"of": "the study of a defect in HSE06", "report": ["Our DFT code repeated one HSE06 run for each charge that counts, on the structure that was picked from VASP's runs, with its own PAW files. Counting from the valence-band top, it has (+1/0) shallow, about 0.013 eV from the conduction-band bottom by a hydrogen-like model (shallow, about 0.012 eV from the conduction-band bottom by a hydrogen-like model). VASP's values are in brackets. Any hydrogen-like estimate comes from our DFT code's own mass. The gap, the step from the supercell's k-point to the true valence-band top and the permittivity weren't repeated. Our DFT code's orbitals weren't examined, so VASP's runs decide which states count. A shallow level is a hydrogen-like estimate, and the search for a deeper state wasn't repeated.", "VASP finds no acceptor level, and the states that our DFT code repeated give none."], "run_times": {"this_calculation": ["Our DFT code, HSE06 single point, 4 runs (48 atoms, 1 k-point): from 91 s to 6.5 min (spin-polarised) on 16 vCPUs (Intel Xeon), summing to 12 min.", "pydefect, finite-size charge corrections, 2 runs: 2 s each on 4 vCPUs (AMD EPYC).", "Our DFT code, r²SCAN+rVV10 single point with band energies (8 atoms, 80 k-points, bands at 26 k-points): 20 s on 4 vCPUs (Intel Xeon).", "Together these used 3.3 vCPU-hours."]}}], "notes_on_the_results": {"notes": ["VASP then ran HSE06 on three of the defect's structures and on the perfect cell, with the atoms held. Those are the states that were stable in r²SCAN or might become so, and the hybrid hasn't tested any other charge. The valence-band top is the perfect cell's highest level, moved by r²SCAN's step from its k-point to the true top, and the gap of 1.2 eV is HSE06's by our DFT code. These values leave out spin–orbit coupling, which narrows the ground state's gap by 0.05 eV.", "As the Fermi level rises through the gap, the defect's charge goes from +1 to 0. (+1/0) is shallow: no deeper state of its electron was found, and a hydrogen-like model with a calculated band mass of 0.12 free-electron masses binds it by roughly 0.012 eV. No negative state was found to be stable in the gap (though the crossing (+1/−1) lies only 0.05 eV inside the conduction band).", "Counting from the valence-band top, the study from r²SCAN+rVV10's energies, in the same gap, has (+1/−1) at 1.02 eV.", "At a charge of +1, it has 2 In at 2.17 to 2.20 Å, where Te had 2 Ag at 2.78 to 2.82 Å and 2 In at 2.78 Å (of which 2 Ag are now 3.97 to 4.23 Å away), and lies 1.2 Å off the site."], "on_the_method": {"known_error": "Twenty donors' levels were 0.13 eV from measured ones on average, but the eight deeper than 0.1 eV were 0.3 off and the worst 1.2."}}, "run_times": {"this_property": ["Our DFT code, r²SCAN single point, 2 runs (8 atoms): 7 s (45 k-points) and 15 s (180 k-points) on 4 vCPUs (AMD EPYC).", "Our DFT code, r²SCAN single point with band energies (8 atoms, 5×5×5 k-mesh, bands at 171 k-points): 21 s on 16 vCPUs (AMD EPYC).", "Our DFT code, r²SCAN single point with band energies (8 atoms, 5×5×5 k-mesh, bands at 5 k-points): 23 s on 4 vCPUs (AMD EPYC).", "Our DFT code, HSE06 single point with band energies (8 atoms, 75 k-points, bands at 1 k-point): 2.2 min on 16 vCPUs (AMD EPYC).", "Our DFT code, HSE06 single point (8 atoms, 75 k-points): 1.8 min on 16 vCPUs (AMD EPYC).", "Our DFT code, r²SCAN single point with band energies (8 atoms, 80 k-points, bands at 4 k-points): 12 s on 4 vCPUs (AMD EPYC).", "Our DFT code, r²SCAN DFPT Γ-point phonons, permittivity and Born charges with their ground state (8 atoms, 180 k-points, further k-points of its own for the field's response): 2.6 min on 16 vCPUs (AMD EPYC).", "pydefect, finite-size charge corrections, 16 runs: 2 to 3 s each on 4 vCPUs, summing to 34 s.", "Its runs, timed or not, include those on the perfect crystal, and the semilocal search for the defect's structures."]}}